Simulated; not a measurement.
{"formula": "TiZn6", "space_group": "R-3m", "property": "Bader charges", "method": {"name": "r²SCAN, with Bader's analysis of the density", "program": "our DFT code", "known_error": "In our tests on over 100 crystals, our DFT code's and VASP's mean charges of an element differed by 0.01 e in the median, and by about 0.3 e at most, in perchlorates, where our DFT code's match a calculation with all the electrons."}, "notes": ["Sites are numbered by element in the order of the structure's list, and are given only where an element's atoms differ by 0.05 e or more.", "A Bader charge is not an oxidation state: in a salt it's usually smaller, and in an alloy it also counts how the atoms share the space.", "Our own script averages the atoms' charges, and gives any maximum of the density on a bond between two like atoms of a non-metal or metalloid to those atoms.", "Electrons between the atoms, as in an electride, count as an atom's unless the density has a maximum there."], "structure": {"cell": {"a": 4.201, "c": 20.808}, "sites": [["Ti", "3a", 0, 0, 0], ["Zn", "6c", 0, 0, 0.1308], ["Zn", "6c", 0, 0, 0.2557], ["Zn", "6c", 0, 0, 0.3921]], "relaxed_in": "r²SCAN", "starting_structure": "a calculated one from the Alexandria database"}, "values": {"mean_charges_e": {"Ti": 1.27, "Zn": -0.21}, "charges_of_unlike_sites_e": {"Zn1": -0.01, "Zn2": -0.32, "Zn3": -0.31}, "mean_basin_volumes_Å3": {"Ti": 11.1, "Zn": 15.8}}, "ground_state": {"method": "r²SCAN", "program": "our DFT code", "energy_above_hull_meV_per_atom": 26, "magnetic_order": "none"}, "run_times": {"this_property": ["Our DFT code, r²SCAN single point with Bader charges (7 atoms, 864 k-points): 19 s on 4 vCPUs (AMD EPYC)."]}}